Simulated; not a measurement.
{"formula": "Hf2Ru3Sb2", "space_group": "R3m", "property": "spin–orbit splittings at the band edges", "method": {"name": "r²SCAN with spin–orbit coupling", "program": "dft", "known_error": "In our tests on 11 semiconductors with no atom heavier than tellurium, r²SCAN's split-off energies were typically 5% under the measured ones (in Carrier and Wei, arXiv:cond-mat/0403409), while its gaps are usually too narrow, and its spin splittings have had only one test against measurement (Sakano et al., arXiv:1205.3005)."}, "notes": ["The bands, and so the gap, were made self-consistent with spin–orbit coupling, with no atom moved.", "Coordinates of k are in the reciprocal axes of the conventional cell."], "caution": "The crystal's structure or ground state is in some doubt; see the notes after the results.", "structure": {"cell": {"a": 4.481, "c": 21.853}, "sites": [["Hf", "3a", 0, 0, 0], ["Hf", "3a", 0, 0, 0.4928], ["Ru", "3a", 0, 0, 0.1245], ["Ru", "3a", 0, 0, 0.6189], ["Ru", "3a", 0, 0, 0.8731], ["Sb", "3a", 0, 0, 0.2517], ["Sb", "3a", 0, 0, 0.7433]], "relaxed_in": "r²SCAN", "starting_structure": "a calculated one from the Open Quantum Materials Database"}, "values": {"r²SCAN_gap_without_the_coupling_eV": 0.71, "r²SCAN_gap_with_the_coupling_eV": 0.68, "valence_top_at": "Γ", "conduction_bottom_at": "near k = (0.22, 0.39, 1)", "valence_split_off_energy_eV": 0.063, "valence_spin_splitting_meV": 0, "valence_spin_splitting_coefficient_α_eV_Å": 0.13, "conduction_spin_splitting_meV": 26}, "ground_state": {"method": "r²SCAN", "program": "dft", "energy_above_hull_meV_per_atom": 0, "magnetic_order": "none"}, "notes_on_the_results": {"notes": ["Without the coupling, the valence edge at Γ has three levels within 11 meV. With it, the second pair of levels there lies 8.5 meV lower than the first, and the third 68 meV lower. That fits one threefold level which the crystal field has split, with a split-off energy of 63 meV, though the levels' orbitals weren't examined.", "Without the coupling, the conduction edge isn't a threefold level that lies clear of the other bands, so it gets no split-off energy.", "Spins at the valence edge: the band's two branches lie within 1 meV of each other. Near Γ they part by 2αk, with a linear coefficient α of 0.13 eV Å along [0 0 1] and next to nothing across it. The two branches carry next to no spin.", "Spins at the conduction edge: the band's two branches lie 26 meV apart. The edge is a valley away from the k-points at which time reversal makes them meet, so it has no linear coefficient. Of such points the band comes nearest to the edge at the zone-boundary point k = (0.5, 0, 0.5), 48 meV higher, near which its branches part by 2αk, with α of 0.32 eV Å along [0 1 0], 0.16 roughly along [2 1 0], and next to nothing at right angles to both.", "The remaining notes are on the crystal's structure and ground state.", "Without spin–orbit coupling, a narrow gap in r²SCAN of a compound of Sb, Te, Hg or Tl can be too wide as well as too narrow."]}, "run_times": {"this_property": ["r²SCAN+SOC single point with band energies (7 atoms, 108 k-points, with a search for the band edges over many further k-points): 16 s on 16 vCPUs (AMD EPYC)."]}}